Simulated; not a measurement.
{"formula": "Tl3CeY2Te6", "space_group": "C2/m", "property": "relaxed structure and formation energy", "method": {"name": "r²SCAN+rVV10", "program": "our DFT code", "known_error": "On compounds with a large volume per atom in our tests, it missed measured formation enthalpies by 0.06 eV per atom and volumes by 1.7% on average. Its competing phases and elements may have used any of our builds. Put on one zero, their energies agreed within 0.13 meV per atom in nine of ten, but about one magnetic run in fifty ended in another state."}, "notes": ["A learned potential took the relaxation's first steps, and DFT finished it. No distortion of lower symmetry was looked for, except any that an order of spins or orbitals brings, so the crystal may be unstable against one.", "The values with spin–orbit coupling rest on a further run, with no atom moved and the spins started along c. All the others leave it out. In our tests on six compounds, our DFT code and VASP differed by 0.01 eV per atom on average in the coupling's effect on the formation energy.", "The hull is built from a list of measured and predicted phases of these elements, in the same method. Most of those were relaxed by a learned potential and then loosely by DFT, which in a few left the potential's cell as it was.", "In our tests the cohesive energies of 22 transition metals missed by 0.4 eV per atom on average, and a compound carries its elements' errors in proportion.", "Without spin–orbit coupling, which lowers free atoms of Tl, Pb, Bi and Po, the cohesive energy is too high.", "A label such as Tl1 counts that element's sites, in the structure's order.", "Our list of phases has no other structure of this formula, so none was compared.", "r²SCAN leaves the 4f electron of trivalent Ce at the Fermi level, which can make an insulator a metal. A partly filled 4f shell has several states in r²SCAN, and a calculation can end in one that is up to 0.1 eV per atom above the lowest.", "Its gap is called direct or indirect in the zone of the magnetic cell, which is twice as large as the crystal's primitive cell and folds its bands.", "r²SCAN+rVV10 can choose the wrong magnetic order, or give one to a crystal that really has none.", "The moment on Ce is the spin alone, without the orbital moment, which opposes the spin and is usually larger."], "caution": "Some of these results are doubtful; see the notes after them.", "values": {"formation_energy_eV_per_atom": -1.243, "energy_above_hull_meV_per_atom": 2, "cohesive_energy_eV_per_atom": 4.17, "band_gap_eV": 0.85, "gap_is_direct": false, "least_direct_gap_eV": 0.97, "density_g_per_cm3": 6.72, "volume_Å3_per_atom": 34.96, "magnetic_order": "antiferromagnetic", "kind_of_order_is_decided_in_this_method": false, "net_moment_μB_per_formula_unit": 0.0, "formation_energy_with_spin_orbit_eV_per_atom": -1.202, "band_gap_with_spin_orbit_eV": 0.75, "dimensions_of_bonding": 3, "is_polar": false, "nearest_neighbours_Å": {"Y–Te": 3.09, "Ce–Te": 3.18, "Tl–Te": 3.4}, "neighbours": {"Tl1": "6 Te (2 at 3.40 and 4 at 3.46 Å) [TlTe₆ octahedron, angles 80 to 100°]", "Tl2": "6 Te (2 at 3.41, 2 at 3.45 and 2 at 3.46 Å) [TlTe₆ octahedron, angles 80 to 101°]", "Ce": "6 Te (2 at 3.18 and 4 at 3.19 Å) [CeTe₆ octahedron]", "Y": "6 Te (2 at 3.09 and 4 at 3.10 Å) [YTe₆ octahedron]", "Te1": "2 Y at 3.09 Å, 1 Ce at 3.18 Å and 3 Tl (1 at 3.40 and 2 at 3.45 Å)", "Te2": "2 Y at 3.10 Å, 1 Ce at 3.19 Å and 3 Tl (1 at 3.41 and 2 at 3.46 Å)"}, "lowest_mixture_of_other_formulas": [{"formula": "TlYTe2", "space_group": "R-3m", "share_of_atoms": 0.667, "formation_energy_eV_per_atom": -1.244, "structure_is_from": "the Materials Project"}, {"formula": "TlCeTe2", "space_group": "R-3m", "share_of_atoms": 0.333, "formation_energy_eV_per_atom": -1.244, "structure_is_by_analogy": true}], "energy_above_that_mixture_meV_per_atom": 2}, "structure": {"cell": {"a": 7.75, "b": 13.418, "c": 8.473, "beta": 107.75}, "sites": [["Tl", "2a", 0, 0, 0], ["Tl", "4g", 0, 0.3362, 0], ["Ce", "2d", 0, 0.5, 0.5], ["Y", "4h", 0, 0.1671, 0.5], ["Te", "4i", 0.2296, 0, 0.7163], ["Te", "8j", 0.2443, 0.3289, 0.7193]], "relaxed_in": "r²SCAN+rVV10", "before_relaxation": {"source": "a calculated one from the Alexandria database", "space_group": "C2/m", "cell": {"a": 7.802, "b": 13.51, "c": 8.586, "beta": 107.63}, "sites": [["Tl", "2a", 0, 0, 0], ["Tl", "4g", 0, 0.3349, 0], ["Ce", "2d", 0, 0.5, 0.5], ["Y", "4h", 0, 0.1669, 0.5], ["Te", "4i", 0.2302, 0, 0.7142], ["Te", "8j", 0.2427, 0.3294, 0.716]]}}, "notes_on_the_results": {"notes": ["Through its 6 Te, each Tl shares edges with 6 Tl, 2 Ce and 4 Y, and corners with 2 Ce and 4 Y. Through its 6 Te, Ce shares edges with 6 Tl and 6 Y, and corners with 6 Tl. Through its 6 Te, Y shares edges with 6 Tl, 3 Ce and 3 Y, and corners with 6 Tl.", "The formation energy is relative to hcp Tl, fcc Ce, hcp Y (ferromagnetic in r²SCAN+rVV10, unlike the real metal; the moments lower that metal by about 40 meV per Y atom) and trigonal Te.", "The magnetic order is undecided, since the states that were compared may fill their orbitals differently.", "Beside the open 4f shell of trivalent Ce, the gap in r²SCAN+rVV10 usually opens at the 4f levels, and one of this size was typically a third of HSE06's in our tests."]}, "run_times": {"relaxation_and_ground_state": ["The learned potential PET-MAD, first guess at the structure, which DFT may not use (12 atoms): 13 s on 4 vCPUs (Intel Xeon).", "Our DFT code, r²SCAN+rVV10 single point, 4 runs (12 atoms, spin-polarised): from 63 s (3×3×3 k-mesh, light settings) to 2.2 min (3×3×3 k-mesh) on 4 vCPUs (Intel Xeon), summing to 6.2 min.", "Our DFT code, r²SCAN+rVV10 single point, 5 runs (spin-polarised, light settings): from 42 s (24 atoms, 12 k-points) to 3.4 min (12 atoms, 36 k-points) on 16 vCPUs (Intel Xeon), summing to 7.3 min.", "Our DFT code, r²SCAN+rVV10 relaxation, 3 runs (spin-polarised): from 2.0 min (12 atoms, 48 k-points, 8 steps) to 8.2 min (24 atoms, 50 k-points, 2 steps) on 16 vCPUs, summing to 15 min.", "Our DFT code, r²SCAN+rVV10 single point (12 atoms, 3×3×3 k-mesh, light settings): 19 s on 4 vCPUs (Intel Xeon).", "Our DFT code, r²SCAN+rVV10 single point, 2 runs (24 atoms, 18 k-points, spin-polarised, light settings): 18 to 95 s each on 16 vCPUs.", "Our DFT code, r²SCAN+rVV10 single point with band energies, 3 runs (24 atoms, spin-polarised): from 3.2 min (50 k-points, bands at 52 k-points) to 13 min (50 k-points, bands at 81 k-points) on 16 vCPUs, summing to 21 min.", "Our DFT code, r²SCAN+rVV10+SOC single point with band energies (24 atoms, 16 k-points, bands at 11 k-points): 24 min on 16 vCPUs (Intel Xeon).", "Together these used 19 vCPU-hours."]}}